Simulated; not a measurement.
{"material": "Pm-3m ScPt(110) on I4/mmm WSi₂(001)", "family": "joints between two conductors", "design": {"substrate": "WSi2", "film": "ScPt", "fit": 1}, "method": "One abrupt interface between two stoichiometric slabs in vacuum, at 0 K, with the film strained to the substrate. Indices are on the axes of each space group's standard setting. Each crystal was relaxed beforehand in r²SCAN+rVV10 in VASP. The learned potential PET-MAD ranked its faces and endings, and with D3 chose the arrangement, and but for magnetic metals and some other magnets set the film's thinning and inner displacements and each slab's far face, which DFT holds as they are. r²SCAN+rVV10 in our DFT code (PAW, 480 eV, dipole correction) relaxed up to 6 Å on each side of the interface, and the same atoms of each slab alone, for up to three pairs of endings. The values are those of the pair with the highest work of separation less the cost of its two cuts, which is the potential's less what the bare slabs gain in DFT.", "check_against_measurements": {"summary": "The works were compared with published values for 30 pairs. The 6 pairs of solid elements, whose values rest on estimated surface energies, were 0.27 J/m² off (root mean square), but the 24 of a metal on a carbide, nitride or boride, mostly measured as liquid drops and then raised by 28% (the median by which the solid metals' calculated surface energies exceed their liquids' measured surface tensions), were 1.3 J/m² too high on average, and their differences hardly beat predicting none (1.15 against 1.26 J/m²). The work functions of 41 faces, nearly all of elements, were 0.31 eV off, and 0.11 eV too low on average. Works between other compounds, and the distance, are unchecked. About a fifth of the library was added after this comparison: most of its magnets, ordered alloys and semimetals, every crystal of over 24 atoms, and those with Pr, Nd or a noble gas.", "properties": {"work of separation": {"bar": "missed, with an error in a change of 1.18 J/m², against a bar of 0.45 and 1.44 for predicting no change", "least_change_taken_as_resolved": "1.45 J/m²"}, "contact potential": {"bar": "missed, with an error in a change of 0.41 eV, against a bar of 0.30 and 0.82 for predicting no change", "least_change_taken_as_resolved": "0.45 eV"}}}, "warnings": ["Nothing tests how far the two crystals would react in time, or whether this interface could be grown. Other faces, endings or oxygen contents can give very different values."], "substrate": {"formula": "WSi2", "space_group": "I4/mmm", "lattice_lengths_A": [3.204, 3.204, 7.795], "face": "(001)", "cells_in_the_ending": 1, "outer_planes_before_relaxing": "Si, W at 1.3 Å, Si at 2.6 Å", "on_the_relaxed_bare_face": "each element's outermost atom lies at a depth of 0.0 Å for Si and 1.2 Å for W", "bare_work_function_eV": 4.57}, "film": {"formula": "ScPt", "space_group": "Pm-3m", "lattice_lengths_A": [3.282, 3.282, 3.282], "face": "(110)", "cells_in_the_ending": 1, "outer_planes_before_relaxing": "ScPt, ScPt at 2.3 Å", "on_the_relaxed_bare_face": "each element's outermost atom lies at a depth of 0.0 Å for Sc and 0.2 Å for Pt", "note": "The lattice lengths are the unstrained crystal's, and the bare levels the strained film's.", "bare_work_function_eV": 3.68}, "fit": "2 cells of ScPt(110) on 3 of WSi₂(001), with [001] along [100], in 30.8 Å² and 47 atoms; the film is strained by +3.5% and −2.4% in the plane and +0.1% along its normal", "values": {"work_of_separation_J_per_m2": 3.44, "shortest_distance_across_A": 2.4, "contact_potential_eV": -0.89}, "standard_errors": {}, "definitions": {"work_of_separation_J_per_m2": "The energy to part the interface into two relaxed slabs, with the film still strained.", "shortest_distance_across_A": "The shortest distance between an atom of the substrate and one of the film.", "contact_potential_eV": "The film's work function less the substrate's, on the bare faces that join."}, "search": ["the learned potential PET-MAD, with D3's dispersion, relaxed 32 placings, and has a work of separation of 3.47 J/m² for this one", "WSi₂ ends, before relaxing and in one cell of its face, in Si, W at 1.3 Å, Si at 2.6 Å", "ScPt ends, before relaxing and in one cell of its face, in ScPt, ScPt at 2.3 Å"], "other_endings": [], "bonding": "shortest distance across 2.40 Å (Pt–Si, the film's atom first); contacts within 1.17 times their covalent radii and 0.7 Å of both atoms' shortest: Pt–Si 9.7 per nm² at 2.40–2.43 Å, Sc–Si 13.0 per nm² at 2.77 Å, Sc–W 6.5 per nm² at 3.34–3.35 Å", "structure": {"cell_A": [[3.204, 0.0, 0.0], [0.0, 9.611, 0.0], [0.0, 0.0, 34.56]], "symbols": "Si W Si Si W Si Si W Si Si W Si Si W Si Si W Si Si W Si Si W Si Si W Si Sc Pt Sc Pt Sc Pt Sc Pt Sc Pt Sc Pt Sc Pt Sc Pt Sc Pt Sc Pt", "substrate_atoms": 27, "positions_from_the_learned_potential_A": [[1.61, 1.6, 6.5], [0.0, 9.61, 7.78], [1.61, 1.6, 9.03], [0.0, 9.61, 10.33], [1.6, 1.6, 11.62], [0.0, 9.6, 12.92], [1.6, 1.59, 14.22], [0.0, 0.0, 15.49], [1.6, 1.6, 16.76], [1.61, 4.8, 6.5], [0.0, 3.2, 7.78], [1.61, 4.8, 9.03], [0.0, 3.2, 10.33], [1.6, 4.81, 11.62], [0.0, 3.2, 12.92], [1.6, 4.81, 14.22], [3.2, 3.2, 15.46], [1.6, 4.81, 16.76], [1.61, 8.01, 6.5], [0.0, 6.41, 7.78], [1.61, 8.01, 9.03], [0.0, 6.41, 10.33], [1.6, 8.01, 11.62], [0.0, 6.42, 12.92], [1.6, 8.01, 14.26], [0.0, 6.41, 15.49], [1.6, 8.0, 16.87], [0.01, 0.97, 28.06], [1.61, 8.17, 27.86], [0.0, 8.17, 25.75], [1.6, 0.96, 25.8], [0.0, 0.98, 23.46], [1.61, 8.19, 23.46], [0.01, 8.04, 21.35], [1.6, 0.82, 21.09], [0.0, 0.6, 18.77], [1.6, 8.0, 19.26], [0.01, 5.77, 28.06], [1.61, 3.37, 27.86], [0.0, 3.37, 25.75], [1.6, 5.77, 25.8], [0.0, 5.79, 23.46], [1.61, 3.39, 23.46], [0.01, 3.21, 20.99], [1.61, 5.55, 21.11], [0.0, 5.8, 18.78], [1.6, 3.2, 18.66]], "relaxed_positions_A": [[1.61, 1.6, 6.5], [0.0, 9.61, 7.78], [1.61, 1.6, 9.03], [0.0, 9.61, 10.33], [1.6, 1.6, 11.62], [-0.0, 9.61, 12.93], [1.6, 1.6, 14.23], [-0.0, -0.01, 15.52], [1.6, 1.54, 16.73], [1.61, 4.8, 6.5], [0.0, 3.2, 7.78], [1.61, 4.8, 9.03], [0.0, 3.2, 10.33], [1.6, 4.81, 11.62], [-0.0, 3.2, 12.93], [1.6, 4.81, 14.24], [3.2, 3.2, 15.5], [1.6, 4.87, 16.73], [1.61, 8.01, 6.5], [0.0, 6.41, 7.78], [1.61, 8.01, 9.03], [0.0, 6.41, 10.33], [1.6, 8.01, 11.62], [-0.0, 6.41, 12.93], [1.6, 8.01, 14.25], [-0.0, 6.42, 15.53], [1.6, 8.02, 16.9], [0.0, 0.71, 28.16], [1.6, 7.91, 27.96], [-0.0, 7.91, 25.85], [1.6, 0.7, 25.9], [0.0, 0.72, 23.55], [1.6, 7.93, 23.55], [-0.0, 8.01, 21.42], [1.6, 0.88, 21.2], [-0.0, 0.64, 18.81], [1.6, 8.02, 19.3], [0.0, 5.51, 28.16], [1.6, 3.11, 27.96], [-0.0, 3.11, 25.85], [1.6, 5.51, 25.9], [0.0, 5.53, 23.55], [1.6, 3.12, 23.55], [-0.0, 3.21, 20.99], [1.6, 5.59, 21.19], [-0.0, 5.78, 18.8], [1.6, 3.21, 18.5]], "largest_force_eV_per_A": 0.064}, "run_times": ["structure search with the learned potential PET-MAD and D3 (47 atoms): 96 s on 16 vCPUs (Intel Xeon).", "r²SCAN+rVV10 relaxation of a slab in our DFT code, 3 runs (20 to 47 atoms): 26 to 140 s each on 16 vCPUs (Intel Xeon).", "r²SCAN+rVV10 single point of a slab in our DFT code, 3 runs (20 to 47 atoms): 23 to 118 s each on 16 vCPUs (Intel Xeon)."]}